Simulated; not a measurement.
{"formula": "TiCo6Ga5", "space_group": "Cmmm", "property": "altermagnetism and spin splitting", "method": {"name": "r²SCAN", "program": "dft", "known_error": "Its classing of a given order agreed with a second analysis for all 137 antiferromagnets in our tests, so it is as sure as the calculated order and structure."}, "notes": ["The remaining notes are on the crystal's structure and ground state.", "r²SCAN puts the magnetic metals Cr, Fe and Co too low in energy beside many of their compounds, so one that has been made can seem unstable, most of all where that element is among its competing phases.", "r²SCAN can give a metal moments that are too large, or that the real one lacks, and can choose the wrong order."], "values": {"is_altermagnet": false, "largest_spin_moment_within_a_sphere_μB": 0.88}, "structure": {"cell": {"a": 4.105, "b": 12.33, "c": 5.632}, "sites": [["Ti", "2a", 0, 0, 0], ["Co", "4l", 0, 0.5, 0.2553], ["Co", "8n", 0, 0.1675, 0.2514], ["Ga", "2d", 0, 0, 0.5], ["Ga", "4i", 0, 0.336, 0], ["Ga", "4j", 0, 0.3336, 0.5]], "relaxed_in": "r²SCAN", "starting_structure": "a calculated one from the Alexandria database"}, "ground_state": {"method": "r²SCAN", "program": "dft", "energy_above_hull_meV_per_atom": 5, "magnetic_order": "antiferromagnetic"}, "notes_on_the_results": {"notes": ["In the calculated order, spins are opposed in all of the Co1–Co1 pairs at 2.76 Å and in all of the Co2–Co2 pairs at 2.80 Å. An element's sites are numbered as they come in the structure. The real crystal's pattern can be another.", "It isn't an altermagnet, since an inversion takes one spin's atoms to the other's, which makes the two spins' bands the same at every k-point. None of the orders that were searched is one."]}}